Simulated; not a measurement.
{"formula": "RbInH2", "space_group": "Cmcm", "property": "orbital make-up of the electronic states", "method": {"name": "r²SCAN, with Löwdin's projections of the states", "program": "our DFT code", "known_error": "In our tests on 61 crystals, our DFT code and VASP agreed within 0.05 eV on a centre and 1 point on a share nine times in ten, but another choice of orbitals often changes a share by 10 to 60% of itself, and typically moves a centre by 0.1 eV, or by 0.3 for an early metal's d and 0.7 for a metal's p."}, "notes": ["Our DFT code projects the states on free atoms' orbitals, made orthogonal by Löwdin's method, and our own script averages over energy, so counts and shares are approximate.", "A shell's centre is the mean energy of the middle 80% of its filled states, over all its element's atoms, and its marks are the means around their 10% and 90% points. Its count includes its share of the bonds, so a formally empty shell has one too.", "Energies are from the valence-band top, and states are counted down to −12 eV, or −17 for Rb 4p, In 5s and In 5p. A shell may have gaps between its marks, so its centre is a mean and needn't be a level. Weight in a distant band can pull a mark far out, and the centre too.", "The shares of the highest filled and the lowest empty state are means over any states that are degenerate with them. Those within 0.3 eV can differ, since a flatter band nearby can outweigh that state.", "The rest of the states lies in shells that aren't named, such as most elements' outer s, or in no orbital, as between the atoms. Most metals' empty p shells aren't projected on, so their neighbours' counts and shares take in part of that weight.", "These states are calculated without spin–orbit coupling, which would split In 5p and Rb 4p.", "The remaining notes are on the crystal's structure and ground state.", "The gap in r²SCAN is typically 20 to 30% too narrow, by our tests."], "structure": {"cell": {"a": 5.803, "b": 12.96, "c": 5.065}, "sites": [["Rb", "4c", 0, 0.1507, 0.25], ["In", "4c", 0, 0.4488, 0.25], ["H", "8g", 0.2364, 0.3555, 0.25]], "relaxed_in": "r²SCAN", "starting_structure": "a calculated one from the Open Quantum Materials Database"}, "values": {"filled_shells": {"Rb 4p": {"electrons_per_atom": 6.0, "centre_eV": -12.23, "lower_mark_eV": -12.3, "upper_mark_eV": -12.1}, "In 5s": {"electrons_per_atom": 1.1, "centre_eV": -6.24, "lower_mark_eV": -7.5, "upper_mark_eV": -2.2}, "In 5p": {"electrons_per_atom": 2.3, "centre_eV": -2.55, "lower_mark_eV": -5.8, "upper_mark_eV": -0.7}, "H 1s": {"electrons_per_atom": 1.2, "centre_eV": -3.83, "lower_mark_eV": -6.7, "upper_mark_eV": -2.0}}, "shares_within_0.3_eV_of_the_valence_band_top_percent": {"In 5p": 96, "In 5s": 2, "the rest": 2}, "shares_within_0.3_eV_of_the_conduction_band_bottom_percent": {"In 5s": 41, "In 5p": 37, "H 1s": 2, "the rest": 20}, "shares_of_the_highest_filled_state_percent": {"In 5p": 98, "the rest": 2}, "shares_of_the_lowest_empty_state_percent": {"In 5s": 47, "In 5p": 30, "H 1s": 1, "the rest": 22}}, "ground_state": {"method": "r²SCAN", "program": "our DFT code", "energy_above_hull_meV_per_atom": 0, "magnetic_order": "none"}, "notes_on_the_results": {"notes": ["The highest energy at which Rb 4p holds most of the states is −12.12 eV, and the next band begins 4.35 eV above that."]}, "run_times": {"this_property": ["Our DFT code, r²SCAN single point with density of states (8 atoms, 5×5×5 k-mesh, 11×11×11 k-mesh for the density of states): 13 s on 16 vCPUs (Intel Xeon)."]}}